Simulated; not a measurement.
{"formula": "C10H14O2", "space_group": "P2_1/c", "property": "electric field gradients and quadrupole couplings", "method": {"name": "r²SCAN+rVV10", "program": "dft", "known_error": "In our tests on 74 crystals, 83 quadrupole couplings of various elements lay typically 10% from the measured ones, and within 25% four times in five, though small ones can be far off."}, "notes": ["The gradients are for atoms at rest. Vzz is the tensor's principal value of largest size. A coupling is the size of eQVzz/h, for the isotope's tabulated quadrupole moment Q (Stone, IAEA, INDC(NDS)-0833, 2021). A site's number counts its element's sites in the structure's order.", "Our tests had no ²H. Where water or a CH₃, NH₃ or NH₄ group turns, a measured coupling is an average, and can be far smaller.", "The remaining notes are on the crystal's structure and ground state.", "In a crystal of molecules, the gap in r²SCAN+rVV10 was typically 35 to 45% narrower than by G₀W₀ in our tests."], "structure": {"cell": {"a": 6.361, "b": 8.733, "c": 9.098, "beta": 121.42}, "sites": [["C", "4e", 0.0372, 0.2456, 0.2581], ["C", "4e", 0.314, 0.582, 0.3632], ["C", "4e", 0.3445, 0.5919, 0.5261], ["C", "4e", 0.4294, 0.0239, 0.6584], ["C", "4e", 0.4694, 0.0103, 0.8352], ["H", "4e", 0.0549, 0.6582, 0.8297], ["H", "4e", 0.1311, 0.1761, 0.2092], ["H", "4e", 0.1711, 0.2111, 0.8855], ["H", "4e", 0.2264, 0.6645, 0.5491], ["H", "4e", 0.2398, 0.0578, 0.5645], ["H", "4e", 0.4585, 0.5858, 0.1137], ["H", "4e", 0.4456, 0.6082, 0.8434], ["O", "4e", 0.132, 0.656, 0.2209]], "relaxed_in": "r²SCAN+rVV10", "starting_structure": "a measured one from the Crystallography Open Database"}, "values": {"sites": {"C1": {"Vzz_1e21_V_per_m2": 4.36, "asymmetry": 0.11}, "C2": {"Vzz_1e21_V_per_m2": -3.21, "asymmetry": 0.55}, "C3": {"Vzz_1e21_V_per_m2": 1.91, "asymmetry": 0.08}, "C4": {"Vzz_1e21_V_per_m2": 0.73, "asymmetry": 0.37}, "C5": {"Vzz_1e21_V_per_m2": 2.05, "asymmetry": 0.33}, "H1": {"Vzz_1e21_V_per_m2": 2.66, "asymmetry": 0.09, "isotope": "2H", "quadrupole_coupling_size_MHz": 0.184, "highest_NQR_line_MHz": 0.142}, "H2": {"Vzz_1e21_V_per_m2": 2.67, "asymmetry": 0.08, "isotope": "2H", "quadrupole_coupling_size_MHz": 0.184, "highest_NQR_line_MHz": 0.142}, "H3": {"Vzz_1e21_V_per_m2": 2.76, "asymmetry": 0.09, "isotope": "2H", "quadrupole_coupling_size_MHz": 0.191, "highest_NQR_line_MHz": 0.147}, "H4": {"Vzz_1e21_V_per_m2": 2.84, "asymmetry": 0.09, "isotope": "2H", "quadrupole_coupling_size_MHz": 0.196, "highest_NQR_line_MHz": 0.152}, "H5": {"Vzz_1e21_V_per_m2": 2.73, "asymmetry": 0.03, "isotope": "2H", "quadrupole_coupling_size_MHz": 0.189, "highest_NQR_line_MHz": 0.143}, "H6": {"Vzz_1e21_V_per_m2": 2.78, "asymmetry": 0.03, "isotope": "2H", "quadrupole_coupling_size_MHz": 0.192, "highest_NQR_line_MHz": 0.145}, "H7": {"Vzz_1e21_V_per_m2": 2.82, "asymmetry": 0.04, "isotope": "2H", "quadrupole_coupling_size_MHz": 0.195, "highest_NQR_line_MHz": 0.148}, "O": {"Vzz_1e21_V_per_m2": 17.4, "asymmetry": 0.74, "Vzz_axis": "at 31° to its shortest bond (to C)", "isotope": "17O", "quadrupole_coupling_size_MHz": 10.8, "highest_NQR_line_MHz": 2.98}}}, "ground_state": {"method": "r²SCAN+rVV10", "program": "dft", "energy_above_hull_meV_per_atom": 160, "magnetic_order": "none"}, "notes_on_the_results": {"notes": ["By Löwdin's projections, O's p orbital along the axis of Vzz holds 1.25 electrons, and the two across it 1.73 each on average. These counts move charge from anions to cations, so they compare only between sites with like neighbours, and to about 0.03 electron. In our tests such counts followed large changes of a gradient, but not always those of about 10%.", "The remaining notes are on the crystal's structure and ground state.", "Its volume ends 5% smaller than in the measured structure from which it began. The calculation leaves out thermal and zero-point expansion."]}, "run_times": {"this_property": ["r²SCAN+rVV10 single point with electric field gradients (52 atoms, 90 k-points): 15 s on 16 vCPUs (Intel Xeon).", "r²SCAN+rVV10 single point (52 atoms, 90 k-points): 16 s on 16 vCPUs (AMD EPYC).", "Together these used 8.3 vCPU-minutes."]}}